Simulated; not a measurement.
{"formula": "Li3CrPu2S6", "space_group": "C2/m", "property": "Bader charges", "method": {"name": "r²SCAN, with Bader's analysis of the density", "program": "our DFT code", "known_error": "In our tests on over 100 crystals, our DFT code's and VASP's mean charges of an element differed by 0.01 e in the median, and by about 0.3 e at most, in perchlorates, where our DFT code's match a calculation with all the electrons."}, "notes": ["A Bader charge is not an oxidation state: in a salt it's usually smaller, and in an alloy it also counts how the atoms share the space.", "Our own script averages the atoms' charges, and gives any maximum of the density on a bond between two like atoms of a non-metal or metalloid to those atoms.", "The values leave out spin–orbit coupling.", "The remaining notes are on the crystal's structure and ground state.", "A partly filled 5f shell has several states in r²SCAN, and a calculation can end in one that is up to 0.1 eV per atom above the lowest, with another gap and another ranking of the magnetic orders.", "r²SCAN puts the filled 5f levels of plutonium too high and the empty ones too low, so the real gap may be much wider than r²SCAN's.", "r²SCAN can choose the wrong magnetic order, or give one to a crystal that really has none."], "caution": "The crystal's structure or ground state is in some doubt; see the notes after the results.", "values": {"mean_charges_e": {"Li": 0.91, "Cr": 1.42, "Pu": 1.8, "S": -1.29}, "mean_basin_volumes_Å3": {"Li": 3.9, "Cr": 10.3, "Pu": 19.9, "S": 29.3}}, "structure": {"cell": {"a": 6.721, "b": 11.607, "c": 6.462, "beta": 109.39}, "sites": [["Li", "2a", 0, 0, 0], ["Li", "4g", 0, 0.3568, 0], ["Cr", "2d", 0, 0.5, 0.5], ["Pu", "4h", 0, 0.1697, 0.5], ["S", "4i", 0.2722, 0, 0.7324], ["S", "8j", 0.229, 0.3501, 0.7457]], "relaxed_in": "r²SCAN", "starting_structure": "a calculated one from the Alexandria database"}, "ground_state": {"method": "r²SCAN", "program": "our DFT code", "energy_above_hull_meV_per_atom": 54, "magnetic_order": "antiferromagnetic", "kind_of_order_is_decided_in_this_method": false}, "notes_on_the_results": {"notes": ["The remaining notes are on the crystal's structure and ground state.", "The ground state's moments on plutonium are the spins alone, without the orbital moments that spin–orbit coupling brings. The real moments on plutonium, and their order, may be quite different, or they may vanish.", "The magnetic order is undecided, since the states that were compared may fill their orbitals differently.", "In rougher runs, whose k-points may differ, another magnetic order lies only 0.8 meV per Cr or Pu atom above the one that is given, and has a gap in r²SCAN that is about 0.3 eV wider.", "An earlier run with moments ended about 23 meV per atom below the ground state that is given, in a state of the electrons that the final runs didn't find again. So the crystal's energy is probably too high by about that, and the differences between its magnetic orders are in doubt."]}, "run_times": {"this_property": ["Our DFT code, r²SCAN single point with Bader charges (24 atoms, 96 k-points, spin-polarised): 1.8 min on 16 vCPUs (Intel Xeon)."]}}